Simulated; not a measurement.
{"material": "amorphous Mg₀.₅Si₀.₅O₀.₉₁N₀.₃₉ on GaN", "family": "amorphous insulators on GaN and silicon carbide", "design": {"channel": "GaN", "host": "Mg", "guest": "Si", "share": 0.5, "nitrogen": 0.3}, "what": "one periodic stack of amorphous Mg₀.₅Si₀.₅O₀.₉₁N₀.₃₉ and GaN(0001), with two interfaces", "formula": "Ga120Mg30H18N146O60Si30", "method": "Quenched from the melt with the learned potential PET-MAD, and partly relaxed in r²SCAN with the channel's inner planes held. The barriers use this stack's line-up, HSE06 edges for the channel, and dielectric-dependent PBE0 edges for the vibrating glass. The channel is two mirrored halves, whose backs are capped with hydrogen and face each other across a gap.", "check_against_measurements": {"summary": "Barriers for holes were compared with 18 photoemission values from three groups, mostly of simple oxides on GaN. A change of insulator within one group's values was 0.63 eV off, against 1.03 eV for predicting no change, but among the metal oxides alone it was hardly better than predicting no change. Barriers for electrons failed the same check (1.6 eV off, no better than no change), and oxynitrides, the interface's own dipole and the other properties are unchecked.", "properties": {"barrier for holes": {"bar": "missed, with an error in a change of 0.63 eV, where 0.5 was allowed and predicting no change gives 1.03", "least_change_taken_as_resolved": "0.65 eV"}}, "failed": {"barrier for electrons": "an error in a change of 1.63 eV, against a bar of 0.50 and 1.60 for predicting no change"}}, "known_limit": "Against 12 measured cases on GaN and SiC, ten of this method's conduction edges were within about 0.8 eV, as often high as low. MgO's was about 3 eV too low, and that of an oxide of Al and Ti 1.5 eV too high. So a change in the barrier for electrons between insulators was no better than predicting none.", "caveats": ["By our own rule, a cell is partly crystallised if its cations' strongest Bragg peak is over half a perfect crystal's. Glassy ones have 0.15 to 0.4 of it, and some lie between.", "The hybrid's gaps of these glasses can miss those of real films by about 2 eV either way. Silica's is 9.9 eV against a measured 8.9 (Afanas'ev and Stesmans, 2000), and MgO's barriers on GaN are 2.3 eV for holes and 0.1 for electrons, against a measured 1.2 and 2.8 (Supardan and colleagues, 2019)."], "why_null": "On GaN, this method put the conduction edge about 3 eV too low for MgO, and 1.5 eV too high for an oxide of Al and Ti, so it gives no barrier for electrons for insulators like those.", "against_photoemission": "This very pair wasn't compared. In the check's MgO on GaN, the insulator's conduction edge over the channel's valence edge is 2.91 eV below one group's measured value, and the barrier for holes is 1.12 eV above one group's measured value. In the check's SiO₂ on GaN, the barrier for holes is within 0.1 eV of the median of 2 series of measurements (whose values span 1.2 eV). Nitrogen moves the valence edge, and this design may miss by another amount.", "quench_ps": 13.8, "partly_crystallised": false, "strongest_bragg_peak_of_the_cations": 0.223, "barriers_ev": {"electrons": null, "holes": 0.527}, "r2scan_gap_at_one_k_point_ev": 1.449, "largest_force_left_ev_angstrom": 0.121, "structure_from_learned_potential": {"lattice_angstrom": [[9.567, 5.524, 0.0], [-9.567, 5.524, 0.0], [0.0, 0.0, 48.086]], "sites_fractional": [["Ga", 0.0026, 0.4989, 0.5825], ["Ga", 0.1656, 0.8326, 0.5806], ["Ga", 0.0041, 0.0027, 0.5833], ["Ga", 0.1715, 0.3329, 0.5828], ["Ga", 0.334, 0.6665, 0.5789], ["Ga", 0.3358, 0.1675, 0.58], ["Ga", 0.5006, 0.4993, 0.5867], ["Ga", 0.6706, 0.8309, 0.585], ["Ga", 0.5015, 0.9999, 0.5821], ["Ga", 0.6657, 0.3341, 0.5846], ["Ga", 0.8369, 0.6675, 0.5843], ["Ga", 0.8421, 0.171, 0.5846], ["N", 0.1669, 0.6659, 0.5685], ["N", 0.3359, 0.9977, 0.5696], ["N", 0.167, 0.1649, 0.5682], ["N", 0.3377, 0.5017, 0.5701], ["N", 0.5037, 0.8347, 0.57], ["N", 0.502, 0.3358, 0.5698], ["N", 0.6678, 0.6649, 0.5709], ["N", 0.8355, 0.0003, 0.5715], ["N", 0.669, 0.1661, 0.5713], ["N", 0.8357, 0.4988, 0.5708], ["N", 0.0006, 0.8357, 0.5698], ["N", 0.0052, 0.3354, 0.5695], ["Ga", 0.1659, 0.6659, 0.5282], ["Ga", 0.3339, 0.9997, 0.5287], ["Ga", 0.1658, 0.1661, 0.5285], ["Ga", 0.3345, 0.499, 0.5293], ["Ga", 0.5018, 0.8342, 0.529], ["Ga", 0.5012, 0.3351, 0.5295], ["Ga", 0.6663, 0.6659, 0.5304], ["Ga", 0.8335, 1.0, 0.5301], ["Ga", 0.6677, 0.1675, 0.53], ["Ga", 0.8334, 0.5, 0.5299], ["Ga", 0.9989, 0.8336, 0.5292], ["Ga", 0.0006, 0.3334, 0.5293], ["N", 0.0, 0.5, 0.5162], ["N", 0.1667, 0.8333, 0.5162], ["N", 0.0, 0.0, 0.5162], ["N", 0.1667, 0.3333, 0.5162], ["N", 0.3333, 0.6667, 0.5162], ["N", 0.3333, 0.1667, 0.5162], ["N", 0.5, 0.5, 0.5162], ["N", 0.6667, 0.8333, 0.5162], ["N", 0.5, 0.0, 0.5162], ["N", 0.6667, 0.3333, 0.5162], ["N", 0.8333, 0.6667, 0.5162], ["N", 0.8333, 0.1667, 0.5162], ["Ga", 0.0, 0.5, 0.4755], ["Ga", 0.1667, 0.8333, 0.4755], ["Ga", 0.0, 0.0, 0.4755], ["Ga", 0.1667, 0.3333, 0.4755], ["Ga", 0.3333, 0.6667, 0.4755], ["Ga", 0.3333, 0.1667, 0.4755], ["Ga", 0.5, 0.5, 0.4755], ["Ga", 0.6667, 0.8333, 0.4755], ["Ga", 0.5, 0.0, 0.4755], ["Ga", 0.6667, 0.3333, 0.4755], ["Ga", 0.8333, 0.6667, 0.4755], ["Ga", 0.8333, 0.1667, 0.4755], ["N", 0.1667, 0.6667, 0.4621], ["N", 0.3333, 1.0, 0.4621], ["N", 0.1667, 0.1667, 0.4621], ["N", 0.3333, 0.5, 0.4621], ["N", 0.5, 0.8333, 0.4621], ["N", 0.5, 0.3333, 0.4621], ["N", 0.6667, 0.6667, 0.4621], ["N", 0.8333, 1.0, 0.4621], ["N", 0.6667, 0.1667, 0.4621], ["N", 0.8333, 0.5, 0.4621], ["N", 0.0, 0.8333, 0.4621], ["N", 1.0, 0.3333, 0.4621], ["Ga", 0.1667, 0.6667, 0.4215], ["Ga", 0.3333, 1.0, 0.4215], ["Ga", 0.1667, 0.1667, 0.4215], ["Ga", 0.3333, 0.5, 0.4215], ["Ga", 0.5, 0.8333, 0.4215], ["Ga", 0.5, 0.3333, 0.4215], ["Ga", 0.6667, 0.6667, 0.4215], ["Ga", 0.8333, 1.0, 0.4215], ["Ga", 0.6667, 0.1667, 0.4215], ["Ga", 0.8333, 0.5, 0.4215], ["Ga", 0.0, 0.8333, 0.4215], ["Ga", 1.0, 0.3333, 0.4215], ["N", 0.0, 0.5, 0.4081], ["N", 0.1667, 0.8333, 0.4081], ["N", 0.0, 0.0, 0.4081], ["N", 0.1667, 0.3333, 0.4081], ["N", 0.3333, 0.6667, 0.4081], ["N", 0.3333, 0.1667, 0.4081], ["N", 0.5, 0.5, 0.4081], ["N", 0.6667, 0.8333, 0.4081], ["N", 0.5, 0.0, 0.4081], ["N", 0.6667, 0.3333, 0.4081], ["N", 0.8333, 0.6667, 0.4081], ["N", 0.8333, 0.1667, 0.4081], ["Ga", 0.0, 0.5, 0.3674], ["Ga", 0.1667, 0.8333, 0.3674], ["Ga", 0.0, 0.0, 0.3674], ["Ga", 0.1667, 0.3333, 0.3674], ["Ga", 0.3333, 0.6667, 0.3674], ["Ga", 0.3333, 0.1667, 0.3674], ["Ga", 0.5, 0.5, 0.3674], ["Ga", 0.6667, 0.8333, 0.3674], ["Ga", 0.5, 0.0, 0.3674], ["Ga", 0.6667, 0.3333, 0.3674], ["Ga", 0.8333, 0.6667, 0.3674], ["Ga", 0.8333, 0.1667, 0.3674], ["N", 0.1667, 0.6667, 0.3541], ["N", 0.3333, 1.0, 0.3541], ["N", 0.1667, 0.1667, 0.3541], ["N", 0.3333, 0.5, 0.3541], ["N", 0.5, 0.8333, 0.3541], ["N", 0.5, 0.3333, 0.3541], ["N", 0.6667, 0.6667, 0.3541], ["N", 0.8333, 1.0, 0.3541], ["N", 0.6667, 0.1667, 0.3541], ["N", 0.8333, 0.5, 0.3541], ["N", 0.0, 0.8333, 0.3541], ["N", 1.0, 0.3333, 0.3541], ["H", 0.3333, 1.0, 0.3329], ["H", 0.1667, 0.1667, 0.3329], ["H", 0.3333, 0.5, 0.3329], ["H", 0.5, 0.8333, 0.3329], ["H", 0.6667, 0.6667, 0.3329], ["H", 0.6667, 0.1667, 0.3329], ["H", 0.8333, 0.5, 0.3329], ["H", 0.0, 0.8333, 0.3329], ["H", 1.0, 0.3333, 0.3329], ["Ga", 0.0021, 0.4998, 0.0019], ["Ga", 0.1647, 0.8287, 0.9994], ["Ga", 0.9951, 0.0023, 0.9973], ["Ga", 0.1715, 0.3332, 0.0017], ["Ga", 0.3336, 0.6696, 0.0003], ["Ga", 0.3324, 0.1628, 0.0017], ["Ga", 0.5015, 0.4982, 0.0008], ["Ga", 0.6646, 0.8366, 0.9994], ["Ga", 0.502, 0.0059, 0.9994], ["Ga", 0.6697, 0.3326, 0.0024], ["Ga", 0.8356, 0.67, 0.9988], ["Ga", 0.8313, 0.1667, 0.001], ["N", 0.1677, 0.6656, 0.0146], ["N", 0.3304, 0.9967, 0.0134], ["N", 0.1647, 0.1641, 0.0134], ["N", 0.3365, 0.5031, 0.0128], ["N", 0.4985, 0.8351, 0.0129], ["N", 0.5005, 0.3319, 0.014], ["N", 0.6655, 0.6681, 0.012], ["N", 0.8308, 0.9995, 0.0138], ["N", 0.6681, 0.1677, 0.0153], ["N", 0.8361, 0.5031, 0.0134], ["N", 0.0006, 0.8373, 0.0124], ["N", 0.0029, 0.3318, 0.0133], ["Ga", 0.1672, 0.6673, 0.0546], ["Ga", 0.333, 0.9989, 0.054], ["Ga", 0.1654, 0.165, 0.0541], ["Ga", 0.334, 0.501, 0.0542], ["Ga", 0.5003, 0.8341, 0.0537], ["Ga", 0.5, 0.3329, 0.0546], ["Ga", 0.6672, 0.6676, 0.0535], ["Ga", 0.8335, 0.9997, 0.0539], ["Ga", 0.6667, 0.1661, 0.0549], ["Ga", 0.8339, 0.5011, 0.0542], ["Ga", 0.0004, 0.8345, 0.0531], ["Ga", 0.9999, 0.3327, 0.0543], ["N", 0.0, 0.5, 0.0673], ["N", 0.1667, 0.8333, 0.0673], ["N", 0.0, 0.0, 0.0673], ["N", 0.1667, 0.3333, 0.0673], ["N", 0.3333, 0.6667, 0.0673], ["N", 0.3333, 0.1667, 0.0673], ["N", 0.5, 0.5, 0.0673], ["N", 0.6667, 0.8333, 0.0673], ["N", 0.5, 0.0, 0.0673], ["N", 0.6667, 0.3333, 0.0673], ["N", 0.8333, 0.6667, 0.0673], ["N", 0.8333, 0.1667, 0.0673], ["Ga", 0.0, 0.5, 0.108], ["Ga", 0.1667, 0.8333, 0.108], ["Ga", 0.0, 0.0, 0.108], ["Ga", 0.1667, 0.3333, 0.108], ["Ga", 0.3333, 0.6667, 0.108], ["Ga", 0.3333, 0.1667, 0.108], ["Ga", 0.5, 0.5, 0.108], ["Ga", 0.6667, 0.8333, 0.108], ["Ga", 0.5, 0.0, 0.108], ["Ga", 0.6667, 0.3333, 0.108], ["Ga", 0.8333, 0.6667, 0.108], ["Ga", 0.8333, 0.1667, 0.108], ["N", 0.1667, 0.6667, 0.1213], ["N", 0.3333, 1.0, 0.1213], ["N", 0.1667, 0.1667, 0.1213], ["N", 0.3333, 0.5, 0.1213], ["N", 0.5, 0.8333, 0.1213], ["N", 0.5, 0.3333, 0.1213], ["N", 0.6667, 0.6667, 0.1213], ["N", 0.8333, 1.0, 0.1213], ["N", 0.6667, 0.1667, 0.1213], ["N", 0.8333, 0.5, 0.1213], ["N", 0.0, 0.8333, 0.1213], ["N", 1.0, 0.3333, 0.1213], ["Ga", 0.1667, 0.6667, 0.162], ["Ga", 0.3333, 1.0, 0.162], ["Ga", 0.1667, 0.1667, 0.162], ["Ga", 0.3333, 0.5, 0.162], ["Ga", 0.5, 0.8333, 0.162], ["Ga", 0.5, 0.3333, 0.162], ["Ga", 0.6667, 0.6667, 0.162], ["Ga", 0.8333, 1.0, 0.162], ["Ga", 0.6667, 0.1667, 0.162], ["Ga", 0.8333, 0.5, 0.162], ["Ga", 0.0, 0.8333, 0.162], ["Ga", 1.0, 0.3333, 0.162], ["N", 0.0, 0.5, 0.1753], ["N", 0.1667, 0.8333, 0.1753], ["N", 0.0, 0.0, 0.1753], ["N", 0.1667, 0.3333, 0.1753], ["N", 0.3333, 0.6667, 0.1753], ["N", 0.3333, 0.1667, 0.1753], ["N", 0.5, 0.5, 0.1753], ["N", 0.6667, 0.8333, 0.1753], ["N", 0.5, 0.0, 0.1753], ["N", 0.6667, 0.3333, 0.1753], ["N", 0.8333, 0.6667, 0.1753], ["N", 0.8333, 0.1667, 0.1753], ["Ga", 0.0, 0.5, 0.216], ["Ga", 0.1667, 0.8333, 0.216], ["Ga", 0.0, 0.0, 0.216], ["Ga", 0.1667, 0.3333, 0.216], ["Ga", 0.3333, 0.6667, 0.216], ["Ga", 0.3333, 0.1667, 0.216], ["Ga", 0.5, 0.5, 0.216], ["Ga", 0.6667, 0.8333, 0.216], ["Ga", 0.5, 0.0, 0.216], ["Ga", 0.6667, 0.3333, 0.216], ["Ga", 0.8333, 0.6667, 0.216], ["Ga", 0.8333, 0.1667, 0.216], ["N", 0.1667, 0.6667, 0.2294], ["N", 0.3333, 1.0, 0.2294], ["N", 0.1667, 0.1667, 0.2294], ["N", 0.3333, 0.5, 0.2294], ["N", 0.5, 0.8333, 0.2294], ["N", 0.5, 0.3333, 0.2294], ["N", 0.6667, 0.6667, 0.2294], ["N", 0.8333, 1.0, 0.2294], ["N", 0.6667, 0.1667, 0.2294], ["N", 0.8333, 0.5, 0.2294], ["N", 0.0, 0.8333, 0.2294], ["N", 1.0, 0.3333, 0.2294], ["H", 0.3333, 1.0, 0.2506], ["H", 0.1667, 0.1667, 0.2506], ["H", 0.3333, 0.5, 0.2506], ["H", 0.5, 0.8333, 0.2506], ["H", 0.6667, 0.6667, 0.2506], ["H", 0.6667, 0.1667, 0.2506], ["H", 0.8333, 0.5, 0.2506], ["H", 0.0, 0.8333, 0.2506], ["H", 1.0, 0.3333, 0.2506], ["O", 0.1922, 0.5153, 0.7672], ["O", 0.2033, 0.3364, 0.9615], ["N", 0.7006, 0.6894, 0.6695], ["Mg", 0.8995, 0.1925, 0.8851], ["Mg", 0.4147, 0.7632, 0.7035], ["O", 0.6136, 0.918, 0.8722], ["Si", 0.1466, 0.8091, 0.685], ["N", 0.4637, 0.1655, 0.6883], ["O", 0.1632, 0.2774, 0.7174], ["Si", 0.3381, 0.6041, 0.7506], ["O", 0.058, 0.5205, 0.6218], ["O", 0.8576, 0.2066, 0.6218], ["O", 0.2894, 0.8742, 0.706], ["N", 0.111, 0.7251, 0.8201], ["O", 0.1896, 0.3864, 0.8325], ["O", 0.4873, 0.7706, 0.6643], ["O", 0.3564, 0.0111, 0.8582], ["Mg", 0.9233, 0.5286, 0.6975], ["Mg", 0.2131, 0.8865, 0.8876], ["Si", 0.2762, 0.5304, 0.8523], ["Si", 0.6347, 0.1334, 0.8058], ["Si", 0.6411, 0.282, 0.6912], ["O", 0.9068, 0.9135, 0.7476], ["O", 0.1313, 0.958, 0.9155], ["O", 0.425, 0.0637, 0.7401], ["O", 0.0974, 0.1195, 0.8208], ["Mg", 0.8332, 0.2351, 0.7466], ["O", 0.3746, 0.9082, 0.9117], ["Si", 0.9737, 0.6573, 0.8415], ["Mg", 0.3122, 0.996, 0.9413], ["Si", 0.2551, 0.3259, 0.8918], ["Si", 0.7504, 0.9161, 0.8863], ["O", 0.6872, 0.3285, 0.9637], ["Si", 0.23, 0.2566, 0.8315], ["N", 0.7164, 0.4494, 0.6814], ["Si", 0.7362, 0.3453, 0.8974], ["Si", 0.3383, 0.3211, 0.9511], ["Si", 0.8112, 0.0076, 0.9492], ["Si", 0.4432, 0.025, 0.7074], ["Si", 0.169, 0.6771, 0.6323], ["Si", 0.7424, 0.3276, 0.8373], ["O", 0.9173, 0.3957, 0.8924], ["Si", 0.0764, 0.7546, 0.7873], ["Si", 0.7841, 0.6994, 0.8068], ["Si", 0.0538, 0.5618, 0.8884], ["Mg", 0.0345, 0.3418, 0.6393], ["O", 0.2161, 0.9125, 0.7834], ["Mg", 0.6823, 0.511, 0.6389], ["O", 0.1793, 0.6968, 0.6658], ["O", 0.6599, 0.8724, 0.9604], ["O", 0.323, 0.6849, 0.9603], ["O", 0.1577, 0.5579, 0.8646], ["Mg", 0.5756, 0.8536, 0.8329], ["O", 0.5156, 0.9725, 0.8129], ["O", 0.8816, 0.0192, 0.865], ["Mg", 0.9923, 0.113, 0.7327], ["Si", 0.1658, 0.6587, 0.9505], ["O", 0.5014, 0.491, 0.6244], ["O", 0.4762, 0.4572, 0.6904], ["O", 0.4061, 0.6474, 0.834], ["Si", 0.649, 0.5577, 0.6928], ["Si", 0.0491, 0.5121, 0.7545], ["O", 0.6742, 0.2715, 0.7255], ["O", 0.742, 0.4883, 0.9084], ["O", 0.4998, 0.9842, 0.6257], ["O", 0.176, 0.9345, 0.6642], ["N", 0.6364, 0.546, 0.7992], ["O", 0.0947, 0.2634, 0.9038], ["N", 0.6697, 0.1957, 0.9151], ["Mg", 0.4443, 0.5381, 0.806], ["Mg", 0.9581, 0.274, 0.8009], ["O", 0.8288, 0.6644, 0.9609], ["O", 0.1401, 0.6081, 0.9176], ["O", 0.6465, 0.1519, 0.7711], ["O", 0.3016, 0.1393, 0.6174], ["O", 0.0329, 0.0172, 0.6236], ["Mg", 0.5242, 0.0338, 0.8856], ["O", 0.1607, 0.4199, 0.6727], ["O", 0.3068, 0.5558, 0.7169], ["O", 0.4878, 0.454, 0.9616], ["Mg", 0.8065, 0.6545, 0.8817], ["N", 0.5574, 0.9723, 0.7038], ["O", 0.7245, 0.2042, 0.6758], ["N", 0.7686, 0.8519, 0.8023], ["N", 0.076, 0.6768, 0.7563], ["O", 0.3304, 0.4833, 0.8797], ["Si", 0.4861, 0.8302, 0.6325], ["O", 0.707, 0.608, 0.7247], ["Mg", 0.9899, 0.8319, 0.6423], ["N", 0.8211, 0.1673, 0.9608], ["O", 0.7274, 0.7641, 0.8917], ["Si", 0.537, 0.3623, 0.7991], ["Mg", 0.4762, 0.8607, 0.9415], ["Si", 0.5602, 0.2098, 0.7521], ["Mg", 0.9365, 0.9492, 0.8343], ["Mg", 0.0302, 0.0578, 0.9168], ["N", 0.1563, 0.8008, 0.9603], ["O", 0.3454, 0.3169, 0.9173], ["N", 0.0223, 0.4408, 0.7208], ["N", 0.9577, 0.9986, 0.9585], ["O", 0.6535, 0.3262, 0.6224], ["N", 0.9927, 0.7311, 0.6987], ["N", 0.7851, 0.2053, 0.8254], ["O", 0.9122, 0.7296, 0.7839], ["Si", 0.7202, 0.0602, 0.6922], ["Mg", 0.3455, 0.4305, 0.6512], ["O", 0.9268, 0.3932, 0.7736], ["N", 0.8195, 0.0253, 0.9142], ["N", 0.3917, 0.3303, 0.8182], ["Si", 0.8533, 0.9602, 0.7751], ["N", 0.9094, 0.1271, 0.7714], ["Si", 0.6672, 0.1786, 0.95], ["Mg", 0.3044, 0.9126, 0.8213], ["Si", 0.1789, 0.1683, 0.631], ["N", 0.0137, 0.6811, 0.877], ["N", 0.862, 0.725, 0.8388], ["O", 0.8468, 0.6715, 0.6218], ["N", 0.5953, 0.2631, 0.8151], ["O", 0.1427, 0.7946, 0.6186], ["Mg", 0.5878, 0.5261, 0.7556], ["Mg", 0.35, 0.0961, 0.653], ["Mg", 0.0271, 0.3281, 0.9456], ["O", 0.2477, 0.2086, 0.6624], ["O", 0.0487, 0.5033, 0.9639], ["Mg", 0.2788, 0.8541, 0.7508], ["O", 0.2592, 0.2313, 0.8657], ["O", 0.3281, 0.7078, 0.6204], ["O", 0.3233, 0.1741, 0.9622], ["N", 0.5173, 0.3216, 0.7644], ["Mg", 0.4503, 0.2152, 0.8511], ["O", 0.4453, 0.5697, 0.7658], ["Mg", 0.9126, 0.7421, 0.7361], ["Mg", 0.6841, 0.1786, 0.635], ["Si", 0.1515, 0.4151, 0.7065], ["O", 0.3935, 0.7671, 0.7463], ["Mg", 0.3281, 0.2693, 0.6995], ["N", 0.5136, 0.0397, 0.9612], ["Mg", 0.6827, 0.4929, 0.946], ["Si", 0.6616, 0.8037, 0.6578], ["N", 0.6512, 0.2965, 0.867], ["N", 0.1804, 0.3134, 0.6208], ["Mg", 0.9962, 0.8299, 0.946], ["N", 0.63, 0.8245, 0.623], ["O", 0.8446, 0.1282, 0.7141], ["O", 0.7513, 0.9657, 0.6702], ["O", 0.8741, 0.4853, 0.8351]]}, "structure_after_r2scan": {"lattice_angstrom": [[9.567, 5.524, 0.0], [-9.567, 5.524, 0.0], [0.0, 0.0, 48.086]], "sites_fractional": [["Ga", 0.0007, 0.4984, 0.5827], ["Ga", 0.1633, 0.8321, 0.5808], ["Ga", 0.002, 0.0024, 0.5832], ["Ga", 0.1692, 0.3329, 0.5831], ["Ga", 0.3317, 0.6662, 0.5789], ["Ga", 0.3337, 0.1672, 0.5808], ["Ga", 0.4982, 0.4984, 0.5868], ["Ga", 0.6678, 0.8297, 0.5852], ["Ga", 0.4995, 0.999, 0.5825], ["Ga", 0.6642, 0.3343, 0.5846], ["Ga", 0.8343, 0.6667, 0.5843], ["Ga", 0.8393, 0.1705, 0.5849], ["N", 0.1649, 0.6656, 0.5685], ["N", 0.334, 0.9976, 0.5699], ["N", 0.1658, 0.1651, 0.5684], ["N", 0.3357, 0.5016, 0.5702], ["N", 0.5014, 0.8341, 0.5699], ["N", 0.4996, 0.3346, 0.5699], ["N", 0.6655, 0.6643, 0.5709], ["N", 0.8332, 0.9997, 0.5715], ["N", 0.6667, 0.1655, 0.5712], ["N", 0.8347, 0.499, 0.5707], ["N", 0.9989, 0.8354, 0.5697], ["N", 0.0028, 0.335, 0.5696], ["Ga", 0.1655, 0.6658, 0.5284], ["Ga", 0.3338, 1.0, 0.529], ["Ga", 0.1659, 0.1663, 0.5288], ["Ga", 0.3344, 0.499, 0.5295], ["Ga", 0.5016, 0.8343, 0.5292], ["Ga", 0.5008, 0.3348, 0.5297], ["Ga", 0.666, 0.6659, 0.5305], ["Ga", 0.8332, 1.0, 0.5303], ["Ga", 0.6674, 0.1673, 0.5301], ["Ga", 0.8333, 0.5, 0.53], ["Ga", 0.9987, 0.8336, 0.5293], ["Ga", 0.0004, 0.3334, 0.5295], ["N", 0.0, 0.5, 0.5162], ["N", 0.1667, 0.8333, 0.5162], ["N", 0.0, 0.0, 0.5162], ["N", 0.1667, 0.3333, 0.5162], ["N", 0.3333, 0.6667, 0.5162], ["N", 0.3333, 0.1667, 0.5162], ["N", 0.5, 0.5, 0.5162], ["N", 0.6667, 0.8333, 0.5162], ["N", 0.5, 0.0, 0.5162], ["N", 0.6667, 0.3333, 0.5162], ["N", 0.8333, 0.6667, 0.5162], ["N", 0.8333, 0.1667, 0.5162], ["Ga", 0.0, 0.5, 0.4755], ["Ga", 0.1667, 0.8333, 0.4755], ["Ga", 0.0, 0.0, 0.4755], ["Ga", 0.1667, 0.3333, 0.4755], ["Ga", 0.3333, 0.6667, 0.4755], ["Ga", 0.3333, 0.1667, 0.4755], ["Ga", 0.5, 0.5, 0.4755], ["Ga", 0.6667, 0.8333, 0.4755], ["Ga", 0.5, 0.0, 0.4755], ["Ga", 0.6667, 0.3333, 0.4755], ["Ga", 0.8333, 0.6667, 0.4755], ["Ga", 0.8333, 0.1667, 0.4755], ["N", 0.1667, 0.6667, 0.4621], ["N", 0.3333, 1.0, 0.4621], ["N", 0.1667, 0.1667, 0.4621], ["N", 0.3333, 0.5, 0.4621], ["N", 0.5, 0.8333, 0.4621], ["N", 0.5, 0.3333, 0.4621], ["N", 0.6667, 0.6667, 0.4621], ["N", 0.8333, 1.0, 0.4621], ["N", 0.6667, 0.1667, 0.4621], ["N", 0.8333, 0.5, 0.4621], ["N", 0.0, 0.8333, 0.4621], ["N", 1.0, 0.3333, 0.4621], ["Ga", 0.1667, 0.6667, 0.4215], ["Ga", 0.3333, 1.0, 0.4215], ["Ga", 0.1667, 0.1667, 0.4215], ["Ga", 0.3333, 0.5, 0.4215], ["Ga", 0.5, 0.8333, 0.4215], ["Ga", 0.5, 0.3333, 0.4215], ["Ga", 0.6667, 0.6667, 0.4215], ["Ga", 0.8333, 1.0, 0.4215], ["Ga", 0.6667, 0.1667, 0.4215], ["Ga", 0.8333, 0.5, 0.4215], ["Ga", 0.0, 0.8333, 0.4215], ["Ga", 1.0, 0.3333, 0.4215], ["N", 0.0, 0.5, 0.4081], ["N", 0.1667, 0.8333, 0.4081], ["N", 0.0, 0.0, 0.4081], ["N", 0.1667, 0.3333, 0.4081], ["N", 0.3333, 0.6667, 0.4081], ["N", 0.3333, 0.1667, 0.4081], ["N", 0.5, 0.5, 0.4081], ["N", 0.6667, 0.8333, 0.4081], ["N", 0.5, 0.0, 0.4081], ["N", 0.6667, 0.3333, 0.4081], ["N", 0.8333, 0.6667, 0.4081], ["N", 0.8333, 0.1667, 0.4081], ["Ga", 0.0, 0.5, 0.3674], ["Ga", 0.1667, 0.8333, 0.3674], ["Ga", 0.0, 0.0, 0.3674], ["Ga", 0.1667, 0.3333, 0.3674], ["Ga", 0.3333, 0.6667, 0.3674], ["Ga", 0.3333, 0.1667, 0.3674], ["Ga", 0.5, 0.5, 0.3674], ["Ga", 0.6667, 0.8333, 0.3674], ["Ga", 0.5, 0.0, 0.3674], ["Ga", 0.6667, 0.3333, 0.3674], ["Ga", 0.8333, 0.6667, 0.3674], ["Ga", 0.8333, 0.1667, 0.3674], ["N", 0.1667, 0.6667, 0.3541], ["N", 0.3333, 1.0, 0.3541], ["N", 0.1667, 0.1667, 0.3541], ["N", 0.3333, 0.5, 0.3541], ["N", 0.5, 0.8333, 0.3541], ["N", 0.5, 0.3333, 0.3541], ["N", 0.6667, 0.6667, 0.3541], ["N", 0.8333, 1.0, 0.3541], ["N", 0.6667, 0.1667, 0.3541], ["N", 0.8333, 0.5, 0.3541], ["N", 0.0, 0.8333, 0.3541], ["N", 1.0, 0.3333, 0.3541], ["H", 0.3333, 1.0, 0.3329], ["H", 0.1667, 0.1667, 0.3329], ["H", 0.3333, 0.5, 0.3329], ["H", 0.5, 0.8333, 0.3329], ["H", 0.6667, 0.6667, 0.3329], ["H", 0.6667, 0.1667, 0.3329], ["H", 0.8333, 0.5, 0.3329], ["H", 0.0, 0.8333, 0.3329], ["H", 1.0, 0.3333, 0.3329], ["Ga", 0.0026, 0.5002, 0.0016], ["Ga", 0.1645, 0.8292, 0.9993], ["Ga", 0.9939, 0.0019, 0.9971], ["Ga", 0.1718, 0.3334, 0.0022], ["Ga", 0.3334, 0.6705, 0.9997], ["Ga", 0.3322, 0.1631, 0.0014], ["Ga", 0.5006, 0.498, 0.0005], ["Ga", 0.6636, 0.8359, 0.0001], ["Ga", 0.5022, 0.0063, 0.9987], ["Ga", 0.6696, 0.3326, 0.0019], ["Ga", 0.8359, 0.6702, 0.9986], ["Ga", 0.8311, 0.1661, 0.0011], ["N", 0.1678, 0.6659, 0.0145], ["N", 0.3312, 0.9976, 0.0132], ["N", 0.165, 0.164, 0.0135], ["N", 0.3369, 0.5044, 0.0129], ["N", 0.4974, 0.8353, 0.0131], ["N", 0.5006, 0.3321, 0.0138], ["N", 0.6651, 0.6671, 0.0121], ["N", 0.8305, 0.9995, 0.0142], ["N", 0.6679, 0.1681, 0.0151], ["N", 0.8363, 0.5028, 0.0133], ["N", 0.0004, 0.8372, 0.0125], ["N", 0.003, 0.3323, 0.0134], ["Ga", 0.1673, 0.6673, 0.0544], ["Ga", 0.3331, 0.9991, 0.0537], ["Ga", 0.1653, 0.1648, 0.054], ["Ga", 0.3343, 0.5016, 0.054], ["Ga", 0.4998, 0.8341, 0.0536], ["Ga", 0.5, 0.3329, 0.0543], ["Ga", 0.6671, 0.6673, 0.0534], ["Ga", 0.8335, 0.9998, 0.054], ["Ga", 0.6665, 0.1661, 0.0547], ["Ga", 0.834, 0.5011, 0.0539], ["Ga", 0.0003, 0.8345, 0.053], ["Ga", 0.9999, 0.3328, 0.0542], ["N", 0.0, 0.5, 0.0673], ["N", 0.1667, 0.8333, 0.0673], ["N", 0.0, 0.0, 0.0673], ["N", 0.1667, 0.3333, 0.0673], ["N", 0.3333, 0.6667, 0.0673], ["N", 0.3333, 0.1667, 0.0673], ["N", 0.5, 0.5, 0.0673], ["N", 0.6667, 0.8333, 0.0673], ["N", 0.5, 0.0, 0.0673], ["N", 0.6667, 0.3333, 0.0673], ["N", 0.8333, 0.6667, 0.0673], ["N", 0.8333, 0.1667, 0.0673], ["Ga", 0.0, 0.5, 0.108], ["Ga", 0.1667, 0.8333, 0.108], ["Ga", 0.0, 0.0, 0.108], ["Ga", 0.1667, 0.3333, 0.108], ["Ga", 0.3333, 0.6667, 0.108], ["Ga", 0.3333, 0.1667, 0.108], ["Ga", 0.5, 0.5, 0.108], ["Ga", 0.6667, 0.8333, 0.108], ["Ga", 0.5, 0.0, 0.108], ["Ga", 0.6667, 0.3333, 0.108], ["Ga", 0.8333, 0.6667, 0.108], ["Ga", 0.8333, 0.1667, 0.108], ["N", 0.1667, 0.6667, 0.1213], ["N", 0.3333, 1.0, 0.1213], ["N", 0.1667, 0.1667, 0.1213], ["N", 0.3333, 0.5, 0.1213], ["N", 0.5, 0.8333, 0.1213], ["N", 0.5, 0.3333, 0.1213], ["N", 0.6667, 0.6667, 0.1213], ["N", 0.8333, 1.0, 0.1213], ["N", 0.6667, 0.1667, 0.1213], ["N", 0.8333, 0.5, 0.1213], ["N", 0.0, 0.8333, 0.1213], ["N", 1.0, 0.3333, 0.1213], ["Ga", 0.1667, 0.6667, 0.162], ["Ga", 0.3333, 1.0, 0.162], ["Ga", 0.1667, 0.1667, 0.162], ["Ga", 0.3333, 0.5, 0.162], ["Ga", 0.5, 0.8333, 0.162], ["Ga", 0.5, 0.3333, 0.162], ["Ga", 0.6667, 0.6667, 0.162], ["Ga", 0.8333, 1.0, 0.162], ["Ga", 0.6667, 0.1667, 0.162], ["Ga", 0.8333, 0.5, 0.162], ["Ga", 0.0, 0.8333, 0.162], ["Ga", 1.0, 0.3333, 0.162], ["N", 0.0, 0.5, 0.1753], ["N", 0.1667, 0.8333, 0.1753], ["N", 0.0, 0.0, 0.1753], ["N", 0.1667, 0.3333, 0.1753], ["N", 0.3333, 0.6667, 0.1753], ["N", 0.3333, 0.1667, 0.1753], ["N", 0.5, 0.5, 0.1753], ["N", 0.6667, 0.8333, 0.1753], ["N", 0.5, 0.0, 0.1753], ["N", 0.6667, 0.3333, 0.1753], ["N", 0.8333, 0.6667, 0.1753], ["N", 0.8333, 0.1667, 0.1753], ["Ga", 0.0, 0.5, 0.216], ["Ga", 0.1667, 0.8333, 0.216], ["Ga", 0.0, 0.0, 0.216], ["Ga", 0.1667, 0.3333, 0.216], ["Ga", 0.3333, 0.6667, 0.216], ["Ga", 0.3333, 0.1667, 0.216], ["Ga", 0.5, 0.5, 0.216], ["Ga", 0.6667, 0.8333, 0.216], ["Ga", 0.5, 0.0, 0.216], ["Ga", 0.6667, 0.3333, 0.216], ["Ga", 0.8333, 0.6667, 0.216], ["Ga", 0.8333, 0.1667, 0.216], ["N", 0.1667, 0.6667, 0.2294], ["N", 0.3333, 1.0, 0.2294], ["N", 0.1667, 0.1667, 0.2294], ["N", 0.3333, 0.5, 0.2294], ["N", 0.5, 0.8333, 0.2294], ["N", 0.5, 0.3333, 0.2294], ["N", 0.6667, 0.6667, 0.2294], ["N", 0.8333, 1.0, 0.2294], ["N", 0.6667, 0.1667, 0.2294], ["N", 0.8333, 0.5, 0.2294], ["N", 0.0, 0.8333, 0.2294], ["N", 1.0, 0.3333, 0.2294], ["H", 0.3333, 1.0, 0.2506], ["H", 0.1667, 0.1667, 0.2506], ["H", 0.3333, 0.5, 0.2506], ["H", 0.5, 0.8333, 0.2506], ["H", 0.6667, 0.6667, 0.2506], ["H", 0.6667, 0.1667, 0.2506], ["H", 0.8333, 0.5, 0.2506], ["H", 0.0, 0.8333, 0.2506], ["H", 1.0, 0.3333, 0.2506], ["O", 0.1789, 0.5118, 0.7683], ["O", 0.2028, 0.3365, 0.9627], ["N", 0.6882, 0.682, 0.6698], ["Mg", 0.8594, 0.1921, 0.8943], ["Mg", 0.3959, 0.7545, 0.7033], ["O", 0.626, 0.9322, 0.8697], ["Si", 0.132, 0.8003, 0.6854], ["N", 0.4475, 0.1595, 0.6893], ["O", 0.1469, 0.2686, 0.718], ["Si", 0.3227, 0.5995, 0.7512], ["O", 0.0529, 0.5202, 0.6219], ["O", 0.8517, 0.2059, 0.622], ["O", 0.2718, 0.8691, 0.7069], ["N", 0.0918, 0.7203, 0.8204], ["O", 0.193, 0.4038, 0.8323], ["O", 0.4766, 0.7635, 0.6641], ["O", 0.3401, 0.0073, 0.8569], ["Mg", 0.9058, 0.5149, 0.6993], ["Mg", 0.2053, 0.8864, 0.8869], ["Si", 0.2713, 0.5405, 0.8536], ["Si", 0.6194, 0.1276, 0.8056], ["Si", 0.625, 0.275, 0.6918], ["O", 0.8828, 0.8987, 0.7472], ["O", 0.1262, 0.9582, 0.9148], ["O", 0.4092, 0.0564, 0.7407], ["O", 0.0644, 0.1395, 0.8209], ["Mg", 0.8175, 0.2283, 0.7476], ["O", 0.3757, 0.9142, 0.9103], ["Si", 0.9558, 0.6533, 0.8421], ["Mg", 0.3092, 0.9964, 0.9403], ["Si", 0.2333, 0.3261, 0.8932], ["Si", 0.7401, 0.9046, 0.8871], ["O", 0.6876, 0.3291, 0.9632], ["Si", 0.2111, 0.2607, 0.8325], ["N", 0.701, 0.4415, 0.6818], ["Si", 0.7278, 0.347, 0.8969], ["Si", 0.3335, 0.3186, 0.951], ["Si", 0.8076, 0.0018, 0.9501], ["Si", 0.4269, 0.0184, 0.7081], ["Si", 0.1643, 0.6767, 0.6325], ["Si", 0.7282, 0.3192, 0.8375], ["O", 0.9088, 0.4044, 0.892], ["Si", 0.0546, 0.7461, 0.7877], ["Si", 0.7633, 0.691, 0.8075], ["Si", 0.0452, 0.5684, 0.8884], ["Mg", 0.0276, 0.3406, 0.6401], ["O", 0.1932, 0.9049, 0.783], ["Mg", 0.6769, 0.5105, 0.6395], ["O", 0.1792, 0.6992, 0.6658], ["O", 0.6565, 0.8695, 0.962], ["O", 0.3218, 0.6881, 0.9599], ["O", 0.1531, 0.571, 0.8648], ["Mg", 0.574, 0.8553, 0.8311], ["O", 0.4996, 0.9664, 0.8124], ["O", 0.8951, 0.9918, 0.8711], ["Mg", 0.9731, 0.1039, 0.7328], ["Si", 0.1637, 0.6603, 0.9503], ["O", 0.4952, 0.4868, 0.6243], ["O", 0.4608, 0.4508, 0.6898], ["O", 0.4046, 0.6548, 0.8358], ["Si", 0.634, 0.55, 0.693], ["Si", 0.0325, 0.5021, 0.7561], ["O", 0.658, 0.2661, 0.7259], ["O", 0.7227, 0.4833, 0.9076], ["O", 0.4961, 0.9812, 0.6251], ["O", 0.1596, 0.9269, 0.665], ["N", 0.6146, 0.5377, 0.8004], ["O", 0.0752, 0.2655, 0.9065], ["N", 0.6843, 0.2001, 0.9148], ["Mg", 0.4212, 0.5298, 0.8072], ["Mg", 0.9447, 0.2514, 0.8023], ["O", 0.8286, 0.6636, 0.9608], ["O", 0.1345, 0.6151, 0.9173], ["O", 0.6304, 0.1469, 0.7711], ["O", 0.2969, 0.1404, 0.6181], ["O", 0.0278, 0.0165, 0.6231], ["Mg", 0.5212, 0.038, 0.8833], ["O", 0.1446, 0.4139, 0.6738], ["O", 0.291, 0.5473, 0.7177], ["O", 0.4842, 0.4514, 0.9613], ["Mg", 0.7878, 0.6521, 0.8816], ["N", 0.539, 0.9636, 0.7033], ["O", 0.7079, 0.1971, 0.6761], ["N", 0.7496, 0.8453, 0.8029], ["N", 0.0537, 0.6653, 0.7571], ["O", 0.3137, 0.4848, 0.8816], ["Si", 0.4799, 0.8267, 0.6325], ["O", 0.6885, 0.5973, 0.7251], ["Mg", 0.9823, 0.8305, 0.6421], ["N", 0.8217, 0.1658, 0.9611], ["O", 0.6918, 0.7449, 0.8928], ["Si", 0.518, 0.3544, 0.7997], ["Mg", 0.4778, 0.8629, 0.9401], ["Si", 0.5434, 0.2041, 0.7525], ["Mg", 0.9242, 0.9464, 0.8343], ["Mg", 0.0087, 0.0418, 0.9092], ["N", 0.1548, 0.8025, 0.9603], ["O", 0.3298, 0.3144, 0.9173], ["N", 0.0063, 0.4305, 0.7224], ["N", 0.9544, 0.9948, 0.9585], ["O", 0.6525, 0.3282, 0.6222], ["N", 0.9776, 0.717, 0.6987], ["N", 0.7686, 0.1962, 0.8253], ["O", 0.8904, 0.7207, 0.7844], ["Si", 0.7033, 0.0532, 0.6924], ["Mg", 0.3424, 0.4291, 0.6521], ["O", 0.9141, 0.3817, 0.7755], ["N", 0.7961, 0.0093, 0.9156], ["N", 0.371, 0.3159, 0.8193], ["Si", 0.8303, 0.9474, 0.7746], ["N", 0.8863, 0.1133, 0.7709], ["Si", 0.6707, 0.1794, 0.9498], ["Mg", 0.2882, 0.9045, 0.8205], ["Si", 0.1716, 0.1681, 0.6313], ["N", 0.9995, 0.6836, 0.8774], ["N", 0.8432, 0.7194, 0.8391], ["O", 0.8403, 0.671, 0.6217], ["N", 0.5813, 0.2583, 0.8153], ["O", 0.1378, 0.7939, 0.6187], ["Mg", 0.5712, 0.5202, 0.7566], ["Mg", 0.333, 0.0894, 0.6543], ["Mg", 0.0299, 0.3246, 0.9466], ["O", 0.2337, 0.2026, 0.663], ["O", 0.05, 0.5037, 0.9638], ["Mg", 0.2574, 0.8449, 0.7509], ["O", 0.2268, 0.2289, 0.8667], ["O", 0.322, 0.7065, 0.62], ["O", 0.322, 0.1732, 0.962], ["N", 0.4985, 0.3144, 0.7649], ["Mg", 0.4362, 0.2096, 0.8499], ["O", 0.4313, 0.5676, 0.7666], ["Mg", 0.8946, 0.7301, 0.736], ["Mg", 0.6784, 0.1787, 0.6353], ["Si", 0.1349, 0.4068, 0.7075], ["O", 0.3757, 0.7616, 0.7463], ["Mg", 0.3124, 0.2646, 0.7004], ["N", 0.5151, 0.0412, 0.9605], ["Mg", 0.6788, 0.4942, 0.9458], ["Si", 0.6514, 0.798, 0.6582], ["N", 0.6351, 0.2813, 0.8676], ["N", 0.1751, 0.3142, 0.6212], ["Mg", 0.9957, 0.8338, 0.9457], ["N", 0.6226, 0.8191, 0.6231], ["O", 0.8267, 0.1217, 0.7143], ["O", 0.7379, 0.9602, 0.6706], ["O", 0.855, 0.4798, 0.8368]]}, "definitions": "The barrier for holes is the channel's valence edge less the insulator's, and that for electrons is the insulator's conduction edge less the channel's. By our own rule, the glass's valence edge passes over one filled level for every 20 anions, which in oxides usually puts it 0.2 to 0.7 eV under the highest, and with nitrogen can put it further. Its conduction edge passes over up to as many empty levels that are spread over fewer than ten atoms.", "run_times": ["r²SCAN and HSE06 on the channel's crystal (4 atoms): 11 s on 16 vCPUs (Intel Xeon).", "melt, quench and vibrations of the glass with PET-MAD, 6 runs (129 atoms): 1,989 to 4,084 s each on 4 vCPUs (AMD EPYC).", "r²SCAN relaxation of the glass in the DFT code, 6 runs (129 atoms): 101 to 520 s each on 16 vCPUs (AMD EPYC, Intel Xeon).", "levels of the glass in the DFT code, once with HSE06 and twice with dielectric-dependent PBE0, 6 runs (129 atoms): 189 to 385 s each on 16 vCPUs (AMD EPYC, Intel Xeon).", "melt and quench of the insulator on the channel with PET-MAD, 10 runs (314 atoms): 998 to 2,123 s each on 16 vCPUs (AMD EPYC, Intel Xeon).", "r²SCAN relaxation of the stack in the DFT code, 10 runs (404 atoms): 343 to 2,618 s each on 16 vCPUs (AMD EPYC, Intel Xeon)."]}